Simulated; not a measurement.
{"conductor": "TiSi2 (C49)", "space_group": "Cmcm (63)", "shape": "a free-standing (010) film with both faces ending in Si that, as cut, lies 1.99 Å above the next layer, of Ti", "atoms_in_the_bare_cut's_repeat": "Ti12Si26", "nominal_thickness_nm_at_r²SCAN's_lattice": 4.28, "series": ["The (010) films of TiSi2 (C49) with both faces ending in Si that, as cut, lies 1.99 Å above the next layer, of Ti"], "about": "The ballistic conductance counts the channels that are open along the current, with the atoms at rest. It's the most that this perfect periodic structure could pass, with ideal contacts, and isn't a resistivity: a real line conducts far less once it's longer than a mean free path, and roughness can scatter its surface's states most.", "method": "Plane-wave PAW DFT in VASP, in r²SCAN, PBEsol and RPBE, at 450 eV, with the datasets Si and Ti_pv, about 15 Å of vacuum and no dipole correction. The structure is r²SCAN's, and in PBEsol and RPBE it's scaled evenly to that method's own bulk volume, without being relaxed again. The self-consistent run, which gives the work function, has a Gaussian smearing of 0.06 eV, and k-points that span 60 Å or more. In its fixed potential we took the bands and their slopes at 1094 k-points in r²SCAN, on a mesh that is 2 times as fine near the Fermi level. Our own script then continued each level linearly across its cell of that mesh, found the chemical potential at 300 K, and averaged the number of open channels over the electrons' energies. The bulk's values are calculated likewise, along the same direction. The nominal thickness is that of a layer that holds the conductor's atoms at the bulk's mean volume for an atom. The excess energy is at 0 K, over as much of the bulk crystal as its atoms make, with the rest as diamond Si. That is a lower bound, as the conductor may form a richer compound before it can stand beside that element. 1 fΩ m² is 10⁻¹⁵ Ω m², and one quantum is 77.5 µS.", "structure_found_by": "It's a flat cut through the crystal. It keeps r²SCAN's bulk lattice along its plane, in the shortest repeat. PBEsol relaxed all its atoms, both as cut and from a shaken start with no symmetry. The shaken one ended 0.011 eV lower, and r²SCAN then relaxed that. Longer repeats and other packings weren't searched, so it needn't be the lowest form, and a real film might reconstruct or break up. r²SCAN's relaxation has 0.1 eV of smearing, and k-points that span 40 Å or more. With those it also tried a start with parallel moments and one with mixed signs. No moment of 0.1 μB stayed that lowers the cell by 3 meV, so the final runs start with no spin.", "tests": "Our sums gave free electrons' exact conductance within 1% in one, two and three dimensions, but they can miscount at a node or a small gap, usually upwards, unless the mesh there is very fine. Several metals' bulk conductances are within about 1% of those that a second code, our DFT code, gave by another method, and CoSi's and CuAl2's within 3%. A finer mesh moved most tested bulks' by at most about 1%. In seven films, of Cu, Ru, Mo, NiAl, MoP, CoSi and NbAs, a cutoff of 600 eV, 5 Å more vacuum, denser k-points or a finer mesh for the bands moved r²SCAN's conductance by at most 1.1%, its excess energy by 0.4% and its work function by 0.03 eV (0.7%). ", "lab_check": "The conductance hasn't been checked against measurements. The work functions missed our check, on 24 clean faces of ten elements, in films of 1.5 nm or more, against Derry, Kern and Worth's recommended values (as arXiv:1902.07811 quotes them). On average r²SCAN's were 0.28 eV (5.9%) off, PBEsol's 0.20 eV (4.2%) and RPBE's 0.41 eV (8.7%), mostly too low, where our mark was 5%. Their changes between faces were 38 to 43% off, against a mark of 35%, though about 89% had the right sign.", "results": {"r²SCAN": {"ballistic_conductance_along": {"[100]": {"in_quanta_of_2e2_over_h_per_nm_of_width": 20.6, "per_area_of_the_cross_section_per_fOhm_m2": 0.372, "the_bulk's_per_fOhm_m2": 0.362, "over_the_bulk's": 1.03, "quanta_with_the_chemical_potential_shifted_by_eV": {"-0.2": 23.0, "-0.1": 22.2, "+0.1": 18.9, "+0.2": 18.7}, "conductivity_over_the_bulk's_if_all_states_had_one_lifetime": 0.951}, "[001]": {"in_quanta_of_2e2_over_h_per_nm_of_width": 22.8, "per_area_of_the_cross_section_per_fOhm_m2": 0.413, "the_bulk's_per_fOhm_m2": 0.375, "over_the_bulk's": 1.1, "quanta_with_the_chemical_potential_shifted_by_eV": {"-0.2": 23.2, "-0.1": 22.7, "+0.1": 22.0, "+0.2": 22.0}, "conductivity_over_the_bulk's_if_all_states_had_one_lifetime": 0.997}}, "density_of_states_at_the_chemical_potential_per_eV_and_atom_of_the_conductor": 0.311, "the_bulk's_density_of_states": 0.249, "work_function_eV": 5.22, "excess_energy_eV_per_atom": 0.079, "excess_energy_per_nominal_surface_J_m2": 1.92}, "PBEsol": {"lengths_scaled_by": 0.994, "ballistic_conductance_along": {"[100]": {"in_quanta_of_2e2_over_h_per_nm_of_width": 21.1, "per_area_of_the_cross_section_per_fOhm_m2": 0.384, "the_bulk's_per_fOhm_m2": 0.378, "over_the_bulk's": 1.02, "quanta_with_the_chemical_potential_shifted_by_eV": {"-0.2": 23.7, "-0.1": 22.6, "+0.1": 19.2, "+0.2": 19.3}, "conductivity_over_the_bulk's_if_all_states_had_one_lifetime": 0.931}, "[001]": {"in_quanta_of_2e2_over_h_per_nm_of_width": 22.7, "per_area_of_the_cross_section_per_fOhm_m2": 0.413, "the_bulk's_per_fOhm_m2": 0.383, "over_the_bulk's": 1.08, "quanta_with_the_chemical_potential_shifted_by_eV": {"-0.2": 23.0, "-0.1": 22.6, "+0.1": 21.8, "+0.2": 21.6}, "conductivity_over_the_bulk's_if_all_states_had_one_lifetime": 0.938}}, "density_of_states_at_the_chemical_potential_per_eV_and_atom_of_the_conductor": 0.341, "the_bulk's_density_of_states": 0.263, "work_function_eV": 5.18, "excess_energy_eV_per_atom": 0.07, "excess_energy_per_nominal_surface_J_m2": 1.72}, "RPBE": {"lengths_scaled_by": 1.0098, "ballistic_conductance_along": {"[100]": {"in_quanta_of_2e2_over_h_per_nm_of_width": 20.5, "per_area_of_the_cross_section_per_fOhm_m2": 0.367, "the_bulk's_per_fOhm_m2": 0.357, "over_the_bulk's": 1.03, "quanta_with_the_chemical_potential_shifted_by_eV": {"-0.2": 23.6, "-0.1": 22.5, "+0.1": 18.9, "+0.2": 19.2}, "conductivity_over_the_bulk's_if_all_states_had_one_lifetime": 0.944}, "[001]": {"in_quanta_of_2e2_over_h_per_nm_of_width": 22.3, "per_area_of_the_cross_section_per_fOhm_m2": 0.4, "the_bulk's_per_fOhm_m2": 0.366, "over_the_bulk's": 1.09, "quanta_with_the_chemical_potential_shifted_by_eV": {"-0.2": 23.0, "-0.1": 22.7, "+0.1": 21.5, "+0.2": 22.1}, "conductivity_over_the_bulk's_if_all_states_had_one_lifetime": 0.985}}, "density_of_states_at_the_chemical_potential_per_eV_and_atom_of_the_conductor": 0.346, "the_bulk's_density_of_states": 0.27, "work_function_eV": 5.04, "excess_energy_eV_per_atom": 0.066, "excess_energy_per_nominal_surface_J_m2": 1.56}}, "agreement_on_the_conductance_per_area": {"[100]": {"range_across_methods_as_percent_of_their_mean": 5, "it_is": "within 3% of the bulk's in at least one method"}, "[001]": {"range_across_methods_as_percent_of_their_mean": 3, "it_is": "above the bulk's in every method"}}, "inside_the_film": {"about": "In r²SCAN. The shares of the conductance along [100] weigh each state by its projections on the atoms' spheres, which favour d orbitals.", "layers": 31, "spacings_of_the_top_layers_in_the_bulk_and_here_A": [[1.986, 2.106], [0.607, 0.451], [1.576, 1.639]], "percent_of_the_conductance_by_layer_from_the_top": [["Si2", 6.3], ["Ti", 8.6], ["Si", 0.8], ["Si", 0.5], ["Ti", 6.3], ["Si2", 1.2], ["Ti", 6.3], ["Si", 0.5], ["Si", 0.5], ["Ti", 5.3], ["Si2", 1.2], ["Ti", 5.7], ["Si", 0.5], ["Si", 0.5], ["Ti", 5.4], ["Si2", 1.2], ["Ti", 5.4], ["Si", 0.5], ["Si", 0.5], ["Ti", 5.6], ["Si2", 1.1], ["Ti", 5.3], ["Si", 0.5], ["Si", 0.5], ["Ti", 6.3], ["Si2", 1.2], ["Ti", 6.3], ["Si", 0.5], ["Si", 0.8], ["Ti", 8.5], ["Si2", 6.2]], "surface_states": {"about": "States with over three quarters of their weight within 5 Å of the outermost atoms. We haven't tested which of them are topological.", "percent_of_the_conductance": 28, "percent_of_the_atoms_that_lie_there": 32}}, "structure_in_r²SCAN": {"repeat_A": [[3.5282, 0.0, 0.0], [0.0, 3.5662, 0.0]], "currents'_directions": {"[100]": [1.0, 0.0, 0.0], "[001]": [0.0, -1.0, 0.0]}, "atoms_A": [["Si", 3.527, -0.883, 7.401], ["Si", 1.762, -2.666, 7.476], ["Ti", 1.762, -0.883, 9.544], ["Si", 3.526, -2.666, 9.995], ["Si", 3.525, -0.883, 11.634], ["Ti", 1.761, -2.666, 12.3], ["Si", 1.761, -0.882, 14.266], ["Si", 3.525, -2.665, 14.275], ["Ti", 3.525, -0.882, 16.27], ["Si", 1.761, -2.664, 16.859], ["Si", 1.761, -0.882, 18.437], ["Ti", 3.525, -2.664, 19.051], ["Si", 3.525, -0.881, 21.03], ["Si", 1.761, -2.664, 21.039], ["Ti", 1.761, -0.88, 23.022], ["Si", 3.525, -2.664, 23.629], ["Si", 3.524, -0.881, 25.203], ["Ti", 1.76, -2.663, 25.814], ["Si", 1.76, -0.88, 27.795], ["Si", 3.524, -2.663, 27.803], ["Ti", 3.524, -0.88, 29.785], ["Si", 1.76, -2.663, 30.396], ["Si", 1.76, -0.88, 31.97], ["Ti", 3.525, -2.663, 32.577], ["Si", 3.525, -0.88, 34.559], ["Si", 1.761, -2.663, 34.568], ["Ti", 1.761, -0.879, 36.547], ["Si", 3.526, -2.662, 37.161], ["Si", 3.526, -0.88, 38.739], ["Ti", 1.762, -2.663, 39.327], ["Si", 1.762, -0.879, 41.322], ["Si", 3.526, -2.663, 41.332], ["Ti", 3.527, -0.881, 43.298], ["Si", 1.763, -2.664, 43.965], ["Si", 1.763, -0.881, 45.603], ["Ti", 3.527, -2.664, 46.054], ["Si", 3.527, -0.881, 48.123], ["Si", 1.763, -2.664, 48.198]]}, "run_times": ["r²SCAN relaxation of a bulk crystal, in VASP, 4 runs (2 to 6 atoms): 14 to 441 s each on 16 vCPUs (AMD EPYC, Intel Xeon).", "r²SCAN bands of a bulk crystal, in VASP (6 atoms): 3,177 s on 32 vCPUs (Intel Xeon).", "PBEsol relaxation of a bulk crystal, in VASP, 4 runs (2 to 6 atoms): 5 to 194 s each on 16 vCPUs (AMD EPYC, Intel Xeon).", "PBEsol bands of a bulk crystal, in VASP (6 atoms): 1,319 s on 32 vCPUs (Intel Xeon).", "RPBE relaxation of a bulk crystal, in VASP, 4 runs (2 to 6 atoms): 10 to 260 s each on 16 vCPUs (AMD EPYC, Intel Xeon).", "RPBE bands of a bulk crystal, in VASP (6 atoms): 2,417 s on 32 vCPUs (AMD EPYC).", "PBEsol relaxation of a film, in VASP, 2 runs (38 atoms): 1,757 to 7,442 s each on 32 vCPUs (AMD EPYC).", "r²SCAN relaxation of a film, in VASP (38 atoms): 23,890 s on 32 vCPUs (AMD EPYC).", "r²SCAN single point of a film, in VASP, 2 runs (38 atoms): 6,489 to 6,701 s each on 32 vCPUs (AMD EPYC, Intel Xeon).", "r²SCAN bands of a film, in VASP (38 atoms): 28,471 s on 32 vCPUs (Intel Xeon).", "r²SCAN single point of a bulk crystal, in VASP, 2 runs (2 to 6 atoms): 27 to 308 s each on 16 vCPUs (AMD EPYC).", "PBEsol bands of a film, in VASP (38 atoms): 7,440 s on 32 vCPUs (AMD EPYC).", "PBEsol single point of a bulk crystal, in VASP, 2 runs (2 to 6 atoms): 9 to 144 s each on 16 vCPUs (AMD EPYC, Intel Xeon).", "RPBE bands of a film, in VASP (38 atoms): 14,722 s on 32 vCPUs (AMD EPYC).", "RPBE single point of a bulk crystal, in VASP, 2 runs (2 to 6 atoms): 9 to 143 s each on 16 vCPUs (AMD EPYC, Intel Xeon)."]}